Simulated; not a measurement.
{"series": "W(110) | one sheet of graphene | another conductor", "what_changes": "that conductor, and with it the match of the lattices", "about": "These values are gathered from the members' own records, and the series may have further members that aren't given here. A pair of members is compared in the methods that have both. The methods disagree on it if two put it in opposite orders, each by more than any stated margin, and it's otherwise too close to tell if one is within that margin. Signs are counted likewise. A percentage is null where the mean size is within the margin. Agreement between methods doesn't show that they're right.", "quantities": [{"quantity": "the specific resistance at 300 K, in fΩ m²", "methods_and_checks": ["Landauer transmission at zero bias between perfect leads, by plane-wave DFT, with every method on one structure. The value is 1/G − (1/G₁ + 1/G₂)/2, where G₁ and G₂ are the ballistic conductances of the two leads alone. This method missed its lab check. On sharp joins of 27 pairs of elemental metals, the main method differed from the resistances measured in cold, mostly sputtered multilayers by a factor of 1.8 on average, with 16 too high, and several off by over threefold. A magnet counted by a quarter of the sum of its two spins' resistances. Without the 4 pairs that mix most in those samples the mean factor was 1.6. Where two pairs' measurements differ by over 75%, it ordered them rightly 83% of the time. Through a layer of h-BN it was many orders of magnitude under the one measurement, whose transferred sheet may not have been in clean contact. We found no usable measurement for a conducting liner, a residue or a compound's join."], "members": [{"member": "Cu(111)", "note": "7:9:9 cells of W:C:Cu, with their closest rows (zigzag in the sheet) 6° and 0° apart and strains of up to 2.6%. Other forms, in r²SCAN: 6.19 (0.01 J/m² higher).", "r²SCAN": 5.91, "PBEsol": 4.6, "LAK": 8.18, "PBEsol+SOC": 4.94}, {"member": "Mo(110)", "note": "8:11:8 cells of Mo:C:W, with their closest rows (zigzag in the sheet) 11° apart and strains of up to 2.3%. The graphene is buckled or distorted, with its atoms 0.3 Å from its crystal's sites on average, and up to 0.5 Å. Other forms, in r²SCAN: 2.63 (0.02 J/m² higher).", "r²SCAN": 2.2, "PBEsol": 2.02, "LAK": 2.45, "PBEsol+SOC": 2.21}, {"member": "W(110)", "note": "8:11:8 cells of W:C:W, with their closest rows (zigzag in the sheet) 11° apart and strains of up to 2.0%. The graphene is buckled or distorted, with its atoms 0.4 Å from its crystal's sites on average, and up to 0.6 Å. Other forms, in r²SCAN: 2.67 (0.00 J/m² higher).", "r²SCAN": 2.94, "PBEsol": 2.51, "LAK": 3.38, "PBEsol+SOC": 3.0}], "agreement": {"margin": 0.02, "all methods": {"on_each_member's_sign": {"agree": 3, "disagree": 0}, "on_each_pair's_order": {"agree": 3, "disagree": 0}}, "PBEsol against r²SCAN": {"on_each_member's_sign": {"agree": 3, "disagree": 0}, "on_each_pair's_order": {"agree": 3, "disagree": 0}, "mean_difference": -0.64, "mean_absolute_difference_as_percent_of_the_mean_size": 17.4, "mean_absolute_difference_in_changes_between_members_as_percent_of_their_mean_size": 30.5}, "LAK against r²SCAN": {"on_each_member's_sign": {"agree": 3, "disagree": 0}, "on_each_pair's_order": {"agree": 3, "disagree": 0}, "mean_difference": 0.987, "mean_absolute_difference_as_percent_of_the_mean_size": 26.8, "mean_absolute_difference_in_changes_between_members_as_percent_of_their_mean_size": 54.4}, "PBEsol+SOC against r²SCAN": {"on_each_member's_sign": {"agree": 3, "disagree": 0}, "on_each_pair's_order": {"agree": 3, "disagree": 0}, "mean_difference": -0.3, "mean_absolute_difference_as_percent_of_the_mean_size": 9.4, "mean_absolute_difference_in_changes_between_members_as_percent_of_their_mean_size": 27.8}}}, {"quantity": "the work of adhesion (the least, where several interfaces were parted), in J/m²", "methods_and_checks": ["Plane-wave DFT, at 0 K, with the other methods as single points. Works of adhesion missed our lab check, on 12 similar pairs, nearly all with Cu. Clean cells at 0 K differed from the measurements, most of which were made hot, by 99% of their size on average (10 too high)."], "members": [{"member": "Cu(111)", "note": "7:9:9 cells of W:C:Cu, with their closest rows (zigzag in the sheet) 6° and 0° apart and strains of up to 2.6%.", "r²SCAN+rVV10": 0.81, "rev-vdW-DF2": 0.64, "vdW-DF-cx": 0.77}, {"member": "Mo(110)", "note": "8:11:8 cells of Mo:C:W, with their closest rows (zigzag in the sheet) 11° apart and strains of up to 2.3%. The graphene is buckled or distorted, with its atoms 0.3 Å from its crystal's sites on average, and up to 0.5 Å.", "r²SCAN+rVV10": 1.18, "rev-vdW-DF2": 1.04, "vdW-DF-cx": 1.35}, {"member": "W(110)", "note": "8:11:8 cells of W:C:W, with their closest rows (zigzag in the sheet) 11° apart and strains of up to 2.0%. The graphene is buckled or distorted, with its atoms 0.4 Å from its crystal's sites on average, and up to 0.6 Å.", "r²SCAN+rVV10": 1.39, "rev-vdW-DF2": 1.21, "vdW-DF-cx": 1.44}], "agreement": {"margin": 0.05, "all methods": {"on_each_member's_sign": {"agree": 3, "disagree": 0}, "on_each_pair's_order": {"agree": 3, "disagree": 0}}, "rev-vdW-DF2 against r²SCAN+rVV10": {"on_each_member's_sign": {"agree": 3, "disagree": 0}, "on_each_pair's_order": {"agree": 3, "disagree": 0}, "mean_difference": -0.163, "mean_absolute_difference_as_percent_of_the_mean_size": 14.5, "mean_absolute_difference_in_changes_between_members_as_percent_of_their_mean_size": 6.9}, "vdW-DF-cx against r²SCAN+rVV10": {"on_each_member's_sign": {"agree": 3, "disagree": 0}, "on_each_pair's_order": {"agree": 3, "disagree": 0}, "mean_difference": 0.06, "mean_absolute_difference_as_percent_of_the_mean_size": 7.7, "mean_absolute_difference_in_changes_between_members_as_percent_of_their_mean_size": 36.2}}}]}